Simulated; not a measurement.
{"formula": "La3AsTe2", "space_group": "C2/m", "property": "band gap", "method": {"name": "HSE06, without phonons or spin–orbit coupling, but for the values that name the coupling", "program": "dft", "known_error": "In our tests HSE06 closed several narrow gaps, of up to 0.3 eV, and an optical one of 0.75 eV. A zero can also be false where the real crystal has a lower symmetry."}, "notes": ["The calculation keeps the crystal's symmetry, so it could miss a gap that needs orbitals or charges to order, or atoms to pair."], "values": {"band_gap_eV": 0.0, "band_gap_with_spin_orbit_eV": 0.0}, "structure": {"cell": {"a": 7.765, "b": 13.416, "c": 7.871, "beta": 109.08}, "sites": [["La", "4i", 0.2741, 0, 0.774], ["La", "8j", 0.2488, 0.3255, 0.7701], ["As", "4g", 0, 0.3325, 0], ["Te", "2a", 0, 0, 0], ["Te", "2d", 0, 0.5, 0.5], ["Te", "4h", 0, 0.1611, 0.5]], "relaxed_in": "r²SCAN+rVV10", "starting_structure": "a calculated one from the Alexandria database"}, "ground_state": {"method": "r²SCAN+rVV10", "program": "dft", "energy_above_hull_meV_per_atom": 0, "band_gap_eV": 0.0, "band_gap_with_spin_orbit_eV": 0.0, "magnetic_order": "none"}, "notes_on_the_results": {"notes": ["When HSE06 is made self-consistent with spin–orbit coupling, there is still no gap."]}, "run_times": {"this_property": ["HSE06 single point with band energies (12 atoms, 36 k-points, bands at 9 k-points): 42 s on 16 vCPUs (AMD EPYC).", "r²SCAN+SOC single point with band energies (12 atoms, 84 k-points, with a search for the band edges over many further k-points): 70 s on 16 vCPUs (AMD EPYC).", "HSE06+SOC single point with band energies (12 atoms, 36 k-points, bands at 5 k-points): 3.1 min on 32 vCPUs (AMD EPYC).", "r²SCAN single point (12 atoms, 3×3×3 k-mesh): 11 s on 4 vCPUs (AMD EPYC).", "r²SCAN single point (12 atoms, 252 k-points): 17 s on 16 vCPUs (AMD EPYC).", "r²SCAN single point with band energies (12 atoms, 5×5×5 k-mesh, bands at 189 k-points): 22 s on 16 vCPUs (AMD EPYC).", "Together these used 2.4 vCPU-hours."]}}